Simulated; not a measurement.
{"formula": "Li2CN2", "space_group": "I4/mmm", "property": "point defect", "of": {"defect": "Zn on Li's site"}, "method": {"name": "r²SCAN supercell at one k-point, searched from several starting structures in PBEsol, corrected for its size, and set against HSE06's band edges", "program": "VASP 6.6.1, with our DFT code for the band edges and the permittivity, and pydefect 0.10.1 for the correction"}, "notes": ["Charges from +1 to −1 were calculated, in a supercell of 80 atoms whose images lie 10.3 Å apart. There, at one mean-value k-point, away from Γ, VASP relaxed eleven defect structures with PBEsol, and then, with r²SCAN, the best at each charge that the defect held. A relaxation stops, often at its first step in the second functional, once it is predicted to gain under 4 meV more in the first or 8 meV in the second, and that gain is counted. One that runs out of steps may have up to 50 meV left. The size correction (after Kumagai and Oba) uses a static permittivity of 4.0 to 7.0 by axis.", "The remaining notes are on the crystal's structure and ground state.", "The gap in r²SCAN is typically 20 to 30% too narrow, by our tests."], "caution": "Some of these results are doubtful; see the notes after them.", "structure": {"cell": {"a": 3.656, "c": 8.705}, "sites": [["Li", "4d", 0, 0.5, 0.25], ["C", "2a", 0, 0, 0], ["N", "4e", 0, 0, 0.141]], "relaxed_in": "r²SCAN", "starting_structure": "a measured one from the Crystallography Open Database"}, "values": {"host_band_gap_eV": 4.89, "stable_charges": null, "transition_levels": [{"charges": "+1/0", "above_valence_band_eV": null, "below_conduction_band_eV": null}, {"charges": "0/-1", "above_valence_band_eV": null, "below_conduction_band_eV": null}], "formation_energy_with_fermi_level_at_valence_band_top_eV": {"+1": -1.03, "0": null, "-1": 6.23}, "formation_energy_with_fermi_level_in_mid_gap_eV": null, "growth_for_these_energies": {"favours_the_defect": "most", "chemical_potentials_from_elements_at_0_K_eV": {"Zn": 0.0, "Li": -0.88}, "in_equilibrium_with": ["elemental C", "N₂ gas at 1000 K and 1 bar", "elemental Zn"]}, "unpaired_electrons": {"+1": 0, "0": 1, "-1": 0}}, "ground_state": {"method": "r²SCAN", "program": "our DFT code", "energy_above_hull_meV_per_atom": 0, "magnetic_order": "none"}, "notes_on_the_results": {"notes": ["Aligned by the mean electrostatic potential, HSE06's valence-band top lies 0.53 eV below r²SCAN's, and its conduction-band bottom 0.29 eV above r²SCAN's, whose gap is 4.07 eV with the supercell's settings. Unless it is said below, a deep level stays put while those edges move, so its depth changes by that edge's shift.", "The charges' crossing (+1/−1) lies 3.63 eV above the valence-band top.", "At a charge of +1, it has 4 N at 2.00 Å, where Li had 4 N at 2.06 Å. At a charge of −1, it has 4 C at 2.63 to 2.86 Å, 7 Li at 2.72 to 3.03 Å and 9 N at 2.83 to 3.13 Å, where Li had 4 N at 2.06 Å and 2 Li at 2.59 Å (of which 1 N is now 4.68 Å away), and lies 2.6 Å off the site. At a charge of 0 the defect has the localised electron. 49% of its orbital is on one Zn, with 19% in all on two N nearby. The Zn's 4 bonds to N, of 2.00 Å, lengthen by between 0.18 and 0.24 Å. The Zn moves 0.36 Å relative to those neighbours.", "The following capture's numbers are only for information, and aren't settled, since the energy of one of its two charges isn't. At a charge of 0 the defect can capture a hole from the valence-band top, which frees 3.41 eV. The atoms then move, by 4.3 amu^½ Å in mass-weighted distance, and give 1.75 eV to phonons, so the emission peaks at 1.65 eV. Of that relaxation, 0.36 eV is the correction for the cell's size, mostly for the ions' polarisation beyond it. The motion and its forces are only those within the cell. By the forces that set off that motion, the phonons' mean energy is 58 meV, and so the Huang–Rhys factor is 30. That makes the band 0.75 eV wide at half its height in the cold, and 0.84 eV at 300 K. The two states' parabolas cross 0.39 eV up, which is the classical barrier to capture without light. Any error in HSE06's gap passes into these energies.", "At a charge of 0 the electron is loosely trapped. In our tests such ones came out up to 1.1 eV deeper than in HSE06, so that charge's energy and levels aren't settled. That charge may be the lowest in mid-gap, so the energy there isn't settled.", "These numbers aren't settled, and are only for information. The charges that came out stable are +1, 0 and −1. With the Fermi level at the valence-band top, the formation energy came out at 2.38 eV at a charge of 0. A localised carrier's energy is from an orbital of the distorted cell without it, and moves with its band edge from r²SCAN to HSE06. Counted from the valence-band top, the runs put the level (+1/0) at 3.41 eV and the level (0/−1) at 3.85 eV. In mid-gap the formation energy came out at 1.42 eV.", "N₂ is taken as no richer than at 1000 K and 1 bar, and all else is at 0 K. With the Fermi level less than 1.03 eV above the valence-band top its energy is below zero, so it would form until it had pushed the Fermi level back.", "At a charge of −1 it has moved so far that it is really an interstitial beside a vacancy. Only the nearest neighbours are listed, so longer bonds may be left out. HSE06 often makes so wide a gap too narrow, by a few tenths of an eV or, in the widest, by over 2 eV, so levels may lie further from one edge or both than is given, and one just inside the true gap may be missed. The edges' error also passes into the formation energies of charged states, and of those with a shallow or localised carrier.", "The remaining notes are on the crystal's structure and ground state.", "Learned potentials relaxed some other structures of this formula and put them higher, and DFT didn't calculate them, so one may still be lower."], "on_the_method": {"known_error": "Twenty donors' levels were 0.15 eV from measured ones on average, but the seven deeper than 0.1 eV were 0.4 off and the worst 1.4; formation energies were 0.5 eV off for Schottky and Frenkel pairs, nearly all in halides, and a like calculation of neutral oxygen vacancies was 0.8 eV off."}}, "run_times": {"this_property": ["Our DFT code, r²SCAN single point (5 atoms, 147 k-points): 4 s on 4 vCPUs (AMD EPYC).", "Our DFT code, HSE06 single point with band energies (5 atoms, 75 k-points, bands at 1 k-point): 4 s on 16 vCPUs (AMD EPYC).", "Our DFT code, r²SCAN single point with band energies (5 atoms, 432 k-points, bands at 4 k-points): 5 s on 4 vCPUs (AMD EPYC).", "Our DFT code, r²SCAN DFPT Γ-point phonons, permittivity and Born charges with their ground state (5 atoms, 147 k-points, further k-points of its own for the field's response): 12 s on 4 vCPUs (AMD EPYC).", "pydefect, finite-size charge corrections, 14 runs: 2 to 4 s each on 4 vCPUs (AMD EPYC), summing to 44 s.", "Its runs, timed or not, include those on the perfect crystal, and any on an element, but not those behind its hull of competing phases."]}}